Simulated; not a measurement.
{"formula": "Ca2Ti3O8", "space_group": "C2/m", "property": "point defect", "of": {"defect": "F on O's site", "site": ["O", "8j", 0.1037, 0.2201, 0.8933]}, "method": {"name": "HSE06 supercell at one k-point, with the atoms held where r²SCAN left them after a search in PBEsol, and corrected for its size", "program": "VASP 6.6.1, with our DFT code for the band gap and the permittivities, and pydefect 0.10.1 for the correction", "known_error": "Twenty donors' levels were 0.13 eV from measured ones on average, but the eight deeper than 0.1 eV were 0.3 off and the worst 1.2."}, "notes": ["Charges from +1 to −1 were calculated, in a supercell of 78 atoms whose images lie 10.1 Å apart. There, at one mean-value k-point, away from Γ, VASP relaxed twelve defect structures with PBEsol, and then, with r²SCAN, the best at each charge that the defect held. A relaxation stops, often at its first step in the second functional, once it is predicted to gain under 4 meV more in the first or 8 meV in the second, and that gain is counted. One that runs out of steps may have up to 50 meV left. The size correction (after Kumagai and Oba) uses a static permittivity of 11 to 65 by axis. Of three sites it is on the one that is lowest at a charge of +1, by 0.04 and 0.08 eV in PBEsol. Its other charges were started only there, and on another site its levels may differ.", "Only the nearest neighbours are listed, so longer bonds may be left out.", "In such a compound of Ti, HSE06's gap may be too wide as well as too narrow, and the levels' depths err with it.", "The remaining notes are on the crystal's structure and ground state.", "In a wide-gap oxide of Ti, V, Nb, Ta, Mo or W, the gap in r²SCAN is typically 0 to 15% below the measured edge of absorption, by our tests."], "caution": "Some of these results are doubtful; see the notes after them.", "structure": {"cell": {"a": 11.134, "b": 6.07, "c": 5.05, "beta": 110.51}, "sites": [["Ca", "4i", 0.2747, 0, 0.8382], ["Ti", "2a", 0, 0, 0], ["Ti", "4h", 0, 0.2662, 0.5], ["O", "4i", 0.0994, 0, 0.4054], ["O", "4i", 0.3965, 0, 0.548], ["O", "8j", 0.1037, 0.2201, 0.8933]], "relaxed_in": "r²SCAN", "starting_structure": "a calculated one from the Materials Project"}, "values": {"host_band_gap_eV": 4.42, "stable_charges": null, "transition_levels": [{"charges": "+1/0", "above_valence_band_eV": null, "below_conduction_band_eV": null}]}, "ground_state": {"method": "r²SCAN", "program": "our DFT code", "energy_above_hull_meV_per_atom": 9, "magnetic_order": "none"}, "notes_on_the_results": {"notes": ["VASP then ran HSE06 on two of the defect's structures and on the perfect cell, with the atoms held. Those are the states that were stable in r²SCAN or might become so, and the hybrid hasn't tested any other charge. The valence-band top is the perfect cell's highest level, moved by r²SCAN's step from its k-point to the true top, and the gap of 4.4 eV is HSE06's by our DFT code.", "The study in r²SCAN has these doubts. An electron traps itself beside it by 0.67 eV, and in the perfect crystal by 0.53 eV, so the defect hardly binds it, and the energy and levels at a charge of 0 aren't counted. The hybrid ran only on its structures, so a level beside a charge of 0 isn't settled here either.", "As the Fermi level rises through the gap, the defect's charge seems to go from +1 to 0. (+1/0) isn't settled, and came out 3.94 eV above the valence-band top and 0.48 eV below the conduction-band bottom. No negative state was found to be stable in the gap (but no starting structure put a second electron into the first one's distortion).", "Counting from the valence-band top, the study from r²SCAN's energies, in the same gap, has (+1/0) at 3.74 eV. That study's energy at a charge of 0 isn't plain r²SCAN's, whose self-interaction tends to spread a carrier. The trapped electron's energy is taken from its orbital, as calculated in the same structure without that carrier. Not all of that study's levels are settled.", "At a charge of +1, it has 2 Ti at 2.14 to 2.20 Å and 2 Ca at 2.27 to 2.43 Å, where O had 2 Ti at 1.94 to 1.96 Å and 2 Ca at 2.30 to 2.42 Å. At a charge of 0, with one unpaired electron and 65% of the atoms' spin on one Ti, it has 2 Ti at 2.17 to 2.20 Å, 2 Ca at 2.28 to 2.43 Å and 1 O at 2.65 Å, where O had 2 Ti at 1.94 to 1.96 Å, 2 Ca at 2.30 to 2.42 Å and 1 O at 2.60 Å.", "With self-interaction taken out, the study in r²SCAN traps an electron 0.67 eV from the conduction-band bottom, at a charge of 0. Methods can differ by half an eV or more on such a carrier, even on one structure.", "At a charge of −1 the extra electrons spread widely from each of the search's usual starting structures that settled in PBEsol, whose conduction band lies too low. So four distorted starting structures were relaxed again at a k-point where that band lies 0.12 eV higher. None gave a settled structure with those electrons localised in the gap. A DX centre isn't ruled out."]}, "run_times": {"this_property": ["Our DFT code, r²SCAN single point (13 atoms, 60 k-points): 7 s on 4 vCPUs (Intel Xeon 6975P-C).", "Our DFT code, HSE06 single point with band energies (13 atoms, 32 k-points, bands at 7 k-points): 51 s on 16 vCPUs (AMD EPYC).", "Our DFT code, r²SCAN single point with band energies (13 atoms, 135 k-points, bands at 4 k-points): 11 s on 4 vCPUs (AMD EPYC).", "Our DFT code, r²SCAN DFPT Γ-point phonons, permittivity and Born charges with their ground state (13 atoms, 60 k-points, further k-points of its own for the field's response): 38 s on 4 vCPUs (AMD EPYC 9R45).", "pydefect, finite-size charge corrections, 16 runs: 2 to 5 s each on 4 vCPUs (AMD EPYC), summing to 44 s.", "Its runs, timed or not, include those on the perfect crystal, and the semilocal search for the defect's structures."]}}